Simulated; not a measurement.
{"formula": "NaZn5", "space_group": "P6/mmm", "property": "relaxed structure and formation energy", "method": {"name": "r²SCAN", "program": "dft", "known_error": "On alloys and other crystals with few anions or none in our tests, it missed measured formation enthalpies by 0.05 eV per atom and volumes by 1.5% on average. Its competing phases and elements may have used any of our builds. Put on one zero, their energies agreed within 0.13 meV per atom in nine of ten, but about one magnetic run in fifty ended in another state."}, "notes": ["A learned potential took the relaxation's first steps, and DFT finished it. No distortion of lower symmetry was looked for, except any that an order of spins or orbitals brings, so the crystal may be unstable against one.", "The hull is built from a list of measured and predicted phases of these elements, in the same method. Most of those were relaxed by a learned potential and then loosely by DFT, which in a few left the potential's cell as it was.", "The states at the Fermi level are averaged over about 0.1 eV.", "A label such as Zn1 counts that element's sites, in the structure's order.", "The formation energy is relative to bcc Na and hcp Zn.", "Our list of phases has no other structure of this formula, so none was compared."], "structure": {"cell": {"a": 5.224, "c": 4.222}, "sites": [["Na", "1a", 0, 0, 0], ["Zn", "2c", "1/3", "2/3", 0], ["Zn", "3g", 0.5, 0, 0.5]], "relaxed_in": "r²SCAN", "before_relaxation": {"source": "a calculated one from the Open Quantum Materials Database", "space_group": "P6/mmm", "cell": {"a": 5.258, "c": 4.256}, "sites": [["Na", "1a", 0, 0, 0], ["Zn", "2c", "1/3", "2/3", 0], ["Zn", "3g", 0.5, 0, 0.5]]}}, "values": {"formation_energy_eV_per_atom": -0.067, "energy_above_hull_meV_per_atom": 33, "cohesive_energy_eV_per_atom": 1.47, "band_gap_eV": 0.0, "states_at_fermi_level_per_eV_per_atom": 0.24, "unenhanced_sommerfeld_coefficient_mJ_per_K2_per_mol_of_atoms": 0.57, "density_g_per_cm3": 5.82, "volume_Å3_per_atom": 16.63, "magnetic_order": "none", "dimensions_of_bonding": 3, "is_polar": false, "nearest_neighbours_Å": {"Zn–Zn": 2.59, "Na–Zn": 3.02}, "neighbours": {"Na": "18 Zn (6 at 3.02 and 12 at 3.36 Å)", "Zn1": "9 Zn (6 at 2.59 and 3 at 3.02 Å) and 3 Na at 3.02 Å", "Zn2": "8 Zn (4 at 2.59 and 4 at 2.61 Å) and 4 Na at 3.36 Å [icosahedron]"}, "lowest_mixture_of_other_formulas": [{"formula": "Na3Zn16", "space_group": "P4/nnc", "share_of_atoms": 0.99, "formation_energy_eV_per_atom": -0.101, "structure_is_by_analogy": true}, {"formula": "Na", "share_of_atoms": 0.01}], "energy_above_that_mixture_meV_per_atom": 33}, "notes_on_the_results": {"notes": ["The relaxed crystal is itself among the listed phases, one from OQMD.", "No lower state came from starting with parallel spins."]}, "run_times": {"relaxation_and_ground_state": ["The learned potential PET-MAD, first guess at the structure, which DFT may not use (6 atoms): 13 s on 4 vCPUs (AMD EPYC).", "r²SCAN single point, 5 runs (6 atoms): from 7 s (150 k-points, spin-polarised) to 12 s (441 k-points, spin-polarised, light settings) on 4 vCPUs (Intel Xeon), summing to 51 s.", "r²SCAN relaxation (6 atoms, 441 k-points, 5 steps): 15 s on 4 vCPUs (Intel Xeon).", "r²SCAN relaxation (6 atoms, 1,200 k-points, 4 steps): 5 s on 16 vCPUs (Intel Xeon).", "r²SCAN single point with band energies (6 atoms, 640 k-points, bands at 209 k-points): 13 s on 4 vCPUs (Intel Xeon).", "Together these used 7.5 vCPU-minutes."]}}